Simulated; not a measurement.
{"material": "amorphous Ti₀.₆Zr₀.₄O₂ on 3C-SiC", "family": "amorphous insulators on silicon, germanium and other cubic channels", "design": {"channel": "3C-SiC", "host": "Ti", "guest": "Zr", "share": 0.4, "nitrogen": 0}, "what": "one periodic stack of amorphous Ti₀.₆Zr₀.₄O₂ and 3C-SiC(001), with two interfaces", "formula": "Ti16Zr11C60O74Si70", "method": "A stack is periodic, with two abrupt interfaces on 3C-SiC(001), and has no native oxide, interlayer, hydrogen or fixed charge. Both of the channel's faces end in Si. The insulator has just enough extra anions to take the electrons of the faces' cut bonds. The insulator was melted and quenched between the faces by the learned potential PET-MAD, with every mass set to 25 u, under restraints that keep the channel whole, its back bonds free of anions, the anions apart and the film unpolarised. Then r²SCAN relaxed it for up to about eight steps at one k-point, with the channel's inner planes held, and lined up the two sides by the potentials at their atoms. The insulator's edges are medians over 6 cells of the glass alone, which PET-MAD quenched and r²SCAN relaxed. They are from PBE0 with 1/ε∞ of exact exchange, in one snapshot of PET-MAD's zero-point and 300 K vibrations. The channel's edges are HSE06's at r²SCAN's lattice, with the valence edge raised as spin–orbit coupling raises r²SCAN's. The code is our DFT code, but for the channel's lattice and spin–orbit shift and the glass's ε∞, which are VASP's.", "check_against_measurements": {"summary": "This method failed its check, against internal photoemission from one group on 12 channels and photoemission from seven groups on silicon. Between channels, a change in the insulator's conduction edge over the channel's valence edge was 0.68 eV off (root mean square), where 0.5 was allowed and predicting no change gives 0.70. A change of insulator was 0.69 eV off for electrons, against 0.64, and 0.87 for holes, against 0.92. Without silica, both were about twice as far off as predicting no change. Against internal photoemission, the conduction edges of insulators other than silica lay 0.5 eV too low on silicon, on average, and 0.5 eV too high on germanium. Barriers for holes were 0.7 eV too high on average, and Al₂O₃'s and HfO₂'s on silicon 0.9 to 2.3 eV too high. Nine of the alloy channels weren't compared, SiGe among them. The channel's gap, which the barrier for electrons subtracts, is unchecked, as are the density, the permittivity and the bonds.", "properties": {}}, "caveats": ["The potential feels no long-range field, and it sets where the ions near the interface end up, and so the interface's dipole. Melting eight pairs again in r²SCAN moved their mean barriers by up to 0.7 eV, and the standard errors leave that out.", "A stack has a gap if r²SCAN gives it over 0.3 eV at its one k-point. The others are averaged in, and the mean is unsound if they are the majority.", "By our own rule, a cell is partly crystallised if its cations' strongest Bragg peak is over half a perfect crystal's. Glassy ones have 0.15 to 0.4 of it, and some lie between.", "The hybrid's gaps of these glasses can miss those of real films by about 2 eV either way. Silica's is 9.9 eV against a measured 8.9 (Afanas'ev and Stesmans, 2000)."], "this_stack": {"electron_barrier_ev": 0.911, "hole_barrier_ev": 1.835, "r2scan_gap_at_one_k_point_ev": 2.302}, "mean_of_all_stacks": {"electron_barrier_ev": 1.123, "hole_barrier_ev": 1.625, "percent_with_a_gap": 100.0}, "partly_crystallised": false, "strongest_bragg_peak_of_the_cations": 0.347, "mean_atom_of_the_channel_faces": {"bonds_to_insulator_anions": 2.0, "bonds_to_insulator_cations": 0.0, "bonds_along_the_face": 0.0, "share_with_under_four_bonds": 0.0}, "largest_force_left_ev_angstrom": 0.078, "quench_ps": 13.8, "structure_from_learned_potential": {"lattice_angstrom": [[8.708, 4.354, 0.0], [-4.354, 8.708, 0.0], [0.0, 0.0, 29.322]], "sites_fractional": [["Si", 0.9993, 0.9993, 0.4405], ["Si", 0.2963, 0.1037, 0.4448], ["Si", 0.2308, 0.3994, 0.4507], ["Si", 0.5103, 0.504, 0.4414], ["Si", 0.4325, 0.8086, 0.4492], ["Si", 0.7142, 0.906, 0.4424], ["Si", 0.5836, 0.1956, 0.4422], ["Si", 0.865, 0.2958, 0.4495], ["Si", 0.7858, 0.5989, 0.4424], ["Si", 0.0696, 0.6913, 0.4598], ["C", 0.2514, 0.2521, 0.4082], ["C", 0.3508, 0.9476, 0.4115], ["C", 0.4546, 0.6576, 0.4087], ["C", 0.5485, 0.3494, 0.4059], ["C", 0.649, 0.0504, 0.4066], ["C", 0.7502, 0.7521, 0.4061], ["C", 0.8436, 0.4465, 0.409], ["C", 0.9457, 0.1566, 0.4099], ["C", 0.049, 0.844, 0.4094], ["C", 0.1487, 0.5493, 0.4155], ["Si", 0.0987, 0.204, 0.3721], ["Si", 0.2, 0.8952, 0.3731], ["Si", 0.2972, 0.6035, 0.3741], ["Si", 0.3984, 0.3003, 0.3701], ["Si", 0.4983, 0.9986, 0.371], ["Si", 0.6006, 0.7025, 0.37], ["Si", 0.699, 0.3984, 0.3701], ["Si", 0.7992, 0.1018, 0.3705], ["Si", 0.9027, 0.7986, 0.3708], ["Si", 0.0011, 0.4983, 0.3741], ["C", 0.15, 0.05, 0.3341], ["C", 0.45, 0.15, 0.3341], ["C", 0.35, 0.45, 0.3341], ["C", 0.65, 0.55, 0.3341], ["C", 0.55, 0.85, 0.3341], ["C", 0.85, 0.95, 0.3341], ["C", 0.75, 0.25, 0.3341], ["C", 0.05, 0.35, 0.3341], ["C", 0.95, 0.65, 0.3341], ["C", 0.25, 0.75, 0.3341], ["Si", 0.0, 0.0, 0.297], ["Si", 0.3, 0.1, 0.297], ["Si", 0.2, 0.4, 0.297], ["Si", 0.5, 0.5, 0.297], ["Si", 0.4, 0.8, 0.297], ["Si", 0.7, 0.9, 0.297], ["Si", 0.6, 0.2, 0.297], ["Si", 0.9, 0.3, 0.297], ["Si", 0.8, 0.6, 0.297], ["Si", 0.1, 0.7, 0.297], ["C", 0.25, 0.25, 0.2599], ["C", 0.35, 0.95, 0.2599], ["C", 0.45, 0.65, 0.2599], ["C", 0.55, 0.35, 0.2599], ["C", 0.65, 0.05, 0.2599], ["C", 0.75, 0.75, 0.2599], ["C", 0.85, 0.45, 0.2599], ["C", 0.95, 0.15, 0.2599], ["C", 0.05, 0.85, 0.2599], ["C", 0.15, 0.55, 0.2599], ["Si", 0.1, 0.2, 0.2227], ["Si", 0.2, 0.9, 0.2227], ["Si", 0.3, 0.6, 0.2227], ["Si", 0.4, 0.3, 0.2227], ["Si", 0.5, 1.0, 0.2227], ["Si", 0.6, 0.7, 0.2227], ["Si", 0.7, 0.4, 0.2227], ["Si", 0.8, 0.1, 0.2227], ["Si", 0.9, 0.8, 0.2227], ["Si", 1.0, 0.5, 0.2227], ["C", 0.15, 0.05, 0.1856], ["C", 0.45, 0.15, 0.1856], ["C", 0.35, 0.45, 0.1856], ["C", 0.65, 0.55, 0.1856], ["C", 0.55, 0.85, 0.1856], ["C", 0.85, 0.95, 0.1856], ["C", 0.75, 0.25, 0.1856], ["C", 0.05, 0.35, 0.1856], ["C", 0.95, 0.65, 0.1856], ["C", 0.25, 0.75, 0.1856], ["Si", 0.0, 0.0, 0.1485], ["Si", 0.3, 0.1, 0.1485], ["Si", 0.2, 0.4, 0.1485], ["Si", 0.5, 0.5, 0.1485], ["Si", 0.4, 0.8, 0.1485], ["Si", 0.7, 0.9, 0.1485], ["Si", 0.6, 0.2, 0.1485], ["Si", 0.9, 0.3, 0.1485], ["Si", 0.8, 0.6, 0.1485], ["Si", 0.1, 0.7, 0.1485], ["C", 0.25, 0.25, 0.1114], ["C", 0.35, 0.95, 0.1114], ["C", 0.45, 0.65, 0.1114], ["C", 0.55, 0.35, 0.1114], ["C", 0.65, 0.05, 0.1114], ["C", 0.75, 0.75, 0.1114], ["C", 0.85, 0.45, 0.1114], ["C", 0.95, 0.15, 0.1114], ["C", 0.05, 0.85, 0.1114], ["C", 0.15, 0.55, 0.1114], ["Si", 0.0992, 0.2005, 0.0753], ["Si", 0.2017, 0.9001, 0.0748], ["Si", 0.3027, 0.6025, 0.0736], ["Si", 0.4, 0.3023, 0.0758], ["Si", 0.4981, 0.0029, 0.0758], ["Si", 0.5948, 0.702, 0.0733], ["Si", 0.7022, 0.4024, 0.0724], ["Si", 0.8025, 0.1013, 0.0751], ["Si", 0.8987, 0.7969, 0.0747], ["Si", 0.996, 0.498, 0.0727], ["C", 0.1506, 0.0517, 0.0394], ["C", 0.4505, 0.1541, 0.0394], ["C", 0.351, 0.4493, 0.0381], ["C", 0.6417, 0.5537, 0.0338], ["C", 0.5447, 0.8575, 0.0378], ["C", 0.8508, 0.9495, 0.0401], ["C", 0.7589, 0.2504, 0.0352], ["C", 0.0502, 0.3458, 0.0363], ["C", 0.9421, 0.6469, 0.0346], ["C", 0.254, 0.7533, 0.0353], ["Si", 0.0047, 0.9847, 0.0043], ["Si", 0.2952, 0.1183, 0.004], ["Si", 0.1996, 0.4062, 0.0022], ["Si", 0.4981, 0.4751, 0.9976], ["Si", 0.3943, 0.8359, 0.9978], ["Si", 0.6977, 0.9121, 0.0045], ["Si", 0.6051, 0.1908, 0.0038], ["Si", 0.9186, 0.2717, 0.9954], ["Si", 0.7795, 0.6264, 0.9955], ["Si", 0.0994, 0.6974, 0.0015], ["Zr", 0.6002, 0.1871, 0.6433], ["O", 0.1445, 0.8242, 0.583], ["O", 0.7186, 0.2381, 0.4715], ["O", 0.1031, 0.8144, 0.499], ["O", 0.4298, 0.6532, 0.8596], ["O", 0.5728, 0.4208, 0.8583], ["O", 0.6472, 0.551, 0.4707], ["Zr", 0.7924, 0.8428, 0.8187], ["O", 0.425, 0.5169, 0.9504], ["O", 0.9304, 0.3467, 0.4968], ["O", 0.8245, 0.9939, 0.7729], ["O", 0.2328, 0.9258, 0.7545], ["O", 0.8315, 0.3108, 0.7572], ["O", 0.9062, 0.0214, 0.5756], ["Ti", 0.5424, 0.0656, 0.8529], ["O", 0.3356, 0.5407, 0.5554], ["Ti", 0.249, 0.7038, 0.5417], ["O", 0.3929, 0.9464, 0.8461], ["O", 0.5578, 0.3258, 0.9744], ["O", 0.7385, 0.3079, 0.6197], ["Ti", 0.38, 0.8008, 0.8919], ["O", 0.0513, 0.8437, 0.9765], ["O", 0.3821, 0.0561, 0.649], ["Zr", 0.0804, 0.9758, 0.5427], ["O", 0.1933, 0.7001, 0.7988], ["O", 0.3782, 0.458, 0.4699], ["Zr", 0.8066, 0.4942, 0.6256], ["O", 0.6004, 0.18, 0.8073], ["O", 0.0586, 0.4443, 0.798], ["Ti", 0.8684, 0.1313, 0.7347], ["O", 0.12, 0.6053, 0.6262], ["Zr", 0.2383, 0.7093, 0.7308], ["O", 0.8235, 0.3498, 0.8545], ["O", 0.2052, 0.8165, 0.8873], ["O", 0.6215, 0.5717, 0.6116], ["O", 0.3369, 0.9829, 0.9751], ["Zr", 0.4299, 0.3663, 0.9021], ["O", 0.6198, 0.7557, 0.7867], ["Ti", 0.1412, 0.4356, 0.6475], ["O", 0.3491, 0.4848, 0.6517], ["O", 0.2585, 0.8318, 0.673], ["O", 0.535, 0.2804, 0.6993], ["O", 0.7623, 0.5425, 0.9489], ["O", 0.9654, 0.4053, 0.6692], ["Ti", 0.7031, 0.3335, 0.8079], ["O", 0.7878, 0.0916, 0.6788], ["O", 0.1411, 0.057, 0.4713], ["O", 0.0498, 0.1388, 0.7327], ["O", 0.4423, 0.1491, 0.4709], ["O", 0.8579, 0.9564, 0.4706], ["Ti", 0.8365, 0.9648, 0.6289], ["O", 0.2586, 0.3595, 0.8667], ["O", 0.6321, 0.977, 0.6204], ["Zr", 0.1789, 0.9243, 0.8245], ["O", 0.1812, 0.3212, 0.4963], ["O", 0.4466, 0.7722, 0.9506], ["O", 0.6508, 0.051, 0.9763], ["O", 0.6824, 0.9518, 0.864], ["Ti", 0.4403, 0.5655, 0.6044], ["Ti", 0.8651, 0.4669, 0.9023], ["Ti", 0.0344, 0.6304, 0.8254], ["O", 0.1485, 0.5506, 0.9766], ["O", 0.8754, 0.783, 0.6328], ["O", 0.356, 0.7692, 0.4963], ["O", 0.5798, 0.8616, 0.472], ["O", 0.2547, 0.2626, 0.9744], ["O", 0.4057, 0.7562, 0.597], ["Ti", 0.0586, 0.4211, 0.535], ["O", 0.928, 0.4979, 0.5728], ["Ti", 0.2957, 0.2059, 0.6054], ["Ti", 0.5909, 0.603, 0.833], ["O", 0.3047, 0.2847, 0.773], ["O", 0.541, 0.8001, 0.6873], ["Zr", 0.6157, 0.6508, 0.7282], ["O", 0.7455, 0.7804, 0.9755], ["O", 0.0091, 0.5653, 0.8835], ["O", 0.9589, 0.1182, 0.9753], ["O", 0.4616, 0.2714, 0.597], ["Ti", 0.4652, 0.882, 0.639], ["Ti", 0.0677, 0.7777, 0.6461], ["O", 0.168, 0.4916, 0.7161], ["O", 0.9908, 0.8302, 0.8368], ["Zr", 0.3667, 0.3796, 0.7165], ["O", 0.2356, 0.2498, 0.6712], ["O", 0.4163, 0.5846, 0.7337], ["O", 0.1531, 0.3376, 0.5912], ["O", 0.7404, 0.6574, 0.861], ["O", 0.0369, 0.9784, 0.6559], ["O", 0.6325, 0.4909, 0.7793], ["O", 0.1298, 0.5816, 0.5073], ["Zr", 0.1944, 0.0392, 0.6954], ["Zr", 0.9553, 0.4963, 0.7342], ["O", 0.4894, 0.1692, 0.8999], ["O", 0.8938, 0.6438, 0.783], ["O", 0.2396, 0.0821, 0.5641], ["O", 0.9288, 0.352, 0.9475], ["O", 0.9102, 0.6514, 0.4736], ["Ti", 0.1745, 0.2964, 0.8164], ["O", 0.0419, 0.7105, 0.7066], ["O", 0.1268, 0.1192, 0.8305], ["O", 0.7772, 0.5662, 0.6975]]}, "structure_after_r2scan": {"lattice_angstrom": [[8.708, 4.354, 0.0], [-4.354, 8.708, 0.0], [0.0, 0.0, 29.322]], "sites_fractional": [["Si", 0.9985, 0.0008, 0.4406], ["Si", 0.297, 0.1033, 0.4451], ["Si", 0.232, 0.3952, 0.4497], ["Si", 0.5123, 0.5035, 0.4407], ["Si", 0.4336, 0.804, 0.4493], ["Si", 0.714, 0.9049, 0.4417], ["Si", 0.5867, 0.1958, 0.442], ["Si", 0.8689, 0.2957, 0.449], ["Si", 0.7897, 0.5971, 0.4417], ["Si", 0.0684, 0.7016, 0.4504], ["C", 0.2515, 0.2501, 0.4074], ["C", 0.3504, 0.9453, 0.4121], ["C", 0.4563, 0.6565, 0.4081], ["C", 0.5495, 0.3488, 0.4057], ["C", 0.6502, 0.0501, 0.4064], ["C", 0.7517, 0.751, 0.4061], ["C", 0.8448, 0.4451, 0.4084], ["C", 0.947, 0.1563, 0.4096], ["C", 0.0473, 0.8473, 0.4073], ["C", 0.1495, 0.55, 0.4158], ["Si", 0.0991, 0.2033, 0.3718], ["Si", 0.2012, 0.8966, 0.3724], ["Si", 0.2995, 0.6027, 0.3738], ["Si", 0.3992, 0.2999, 0.37], ["Si", 0.4987, 0.998, 0.3714], ["Si", 0.6015, 0.7025, 0.3699], ["Si", 0.6995, 0.398, 0.37], ["Si", 0.7996, 0.1021, 0.3706], ["Si", 0.9006, 0.7992, 0.3698], ["Si", 0.0006, 0.4978, 0.3738], ["C", 0.15, 0.05, 0.3341], ["C", 0.45, 0.15, 0.3341], ["C", 0.35, 0.45, 0.3341], ["C", 0.65, 0.55, 0.3341], ["C", 0.55, 0.85, 0.3341], ["C", 0.85, 0.95, 0.3341], ["C", 0.75, 0.25, 0.3341], ["C", 0.05, 0.35, 0.3341], ["C", 0.95, 0.65, 0.3341], ["C", 0.25, 0.75, 0.3341], ["Si", 0.0, 0.0, 0.297], ["Si", 0.3, 0.1, 0.297], ["Si", 0.2, 0.4, 0.297], ["Si", 0.5, 0.5, 0.297], ["Si", 0.4, 0.8, 0.297], ["Si", 0.7, 0.9, 0.297], ["Si", 0.6, 0.2, 0.297], ["Si", 0.9, 0.3, 0.297], ["Si", 0.8, 0.6, 0.297], ["Si", 0.1, 0.7, 0.297], ["C", 0.25, 0.25, 0.2599], ["C", 0.35, 0.95, 0.2599], ["C", 0.45, 0.65, 0.2599], ["C", 0.55, 0.35, 0.2599], ["C", 0.65, 0.05, 0.2599], ["C", 0.75, 0.75, 0.2599], ["C", 0.85, 0.45, 0.2599], ["C", 0.95, 0.15, 0.2599], ["C", 0.05, 0.85, 0.2599], ["C", 0.15, 0.55, 0.2599], ["Si", 0.1, 0.2, 0.2227], ["Si", 0.2, 0.9, 0.2227], ["Si", 0.3, 0.6, 0.2227], ["Si", 0.4, 0.3, 0.2227], ["Si", 0.5, 1.0, 0.2227], ["Si", 0.6, 0.7, 0.2227], ["Si", 0.7, 0.4, 0.2227], ["Si", 0.8, 0.1, 0.2227], ["Si", 0.9, 0.8, 0.2227], ["Si", 1.0, 0.5, 0.2227], ["C", 0.15, 0.05, 0.1856], ["C", 0.45, 0.15, 0.1856], ["C", 0.35, 0.45, 0.1856], ["C", 0.65, 0.55, 0.1856], ["C", 0.55, 0.85, 0.1856], ["C", 0.85, 0.95, 0.1856], ["C", 0.75, 0.25, 0.1856], ["C", 0.05, 0.35, 0.1856], ["C", 0.95, 0.65, 0.1856], ["C", 0.25, 0.75, 0.1856], ["Si", 0.0, 0.0, 0.1485], ["Si", 0.3, 0.1, 0.1485], ["Si", 0.2, 0.4, 0.1485], ["Si", 0.5, 0.5, 0.1485], ["Si", 0.4, 0.8, 0.1485], ["Si", 0.7, 0.9, 0.1485], ["Si", 0.6, 0.2, 0.1485], ["Si", 0.9, 0.3, 0.1485], ["Si", 0.8, 0.6, 0.1485], ["Si", 0.1, 0.7, 0.1485], ["C", 0.25, 0.25, 0.1114], ["C", 0.35, 0.95, 0.1114], ["C", 0.45, 0.65, 0.1114], ["C", 0.55, 0.35, 0.1114], ["C", 0.65, 0.05, 0.1114], ["C", 0.75, 0.75, 0.1114], ["C", 0.85, 0.45, 0.1114], ["C", 0.95, 0.15, 0.1114], ["C", 0.05, 0.85, 0.1114], ["C", 0.15, 0.55, 0.1114], ["Si", 0.0992, 0.1994, 0.075], ["Si", 0.202, 0.8996, 0.0747], ["Si", 0.3029, 0.6015, 0.0735], ["Si", 0.4003, 0.3015, 0.0755], ["Si", 0.4984, 0.0024, 0.0758], ["Si", 0.5958, 0.7011, 0.0733], ["Si", 0.7024, 0.4012, 0.0723], ["Si", 0.8031, 0.0997, 0.0749], ["Si", 0.8991, 0.796, 0.0747], ["Si", 0.9966, 0.4974, 0.0726], ["C", 0.1507, 0.0501, 0.0392], ["C", 0.4506, 0.1529, 0.0392], ["C", 0.3512, 0.4485, 0.0375], ["C", 0.6433, 0.5525, 0.0333], ["C", 0.5459, 0.8568, 0.0382], ["C", 0.8516, 0.9475, 0.04], ["C", 0.7587, 0.2485, 0.0351], ["C", 0.0495, 0.3448, 0.0358], ["C", 0.9437, 0.6466, 0.0347], ["C", 0.2546, 0.7522, 0.0351], ["Si", 0.0054, 0.982, 0.0041], ["Si", 0.2954, 0.1154, 0.0037], ["Si", 0.1995, 0.4034, 0.0016], ["Si", 0.4988, 0.4754, 0.998], ["Si", 0.3958, 0.8353, 0.9989], ["Si", 0.6988, 0.9091, 0.0045], ["Si", 0.6056, 0.1877, 0.0038], ["Si", 0.9182, 0.267, 0.9957], ["Si", 0.7839, 0.624, 0.9953], ["Si", 0.1004, 0.6959, 0.0013], ["Zr", 0.6307, 0.1412, 0.6442], ["O", 0.1721, 0.7862, 0.5816], ["O", 0.7221, 0.2393, 0.4707], ["O", 0.119, 0.7907, 0.4943], ["O", 0.4703, 0.599, 0.8622], ["O", 0.6542, 0.4045, 0.8707], ["O", 0.6501, 0.5504, 0.4696], ["Zr", 0.8268, 0.8258, 0.8233], ["O", 0.4345, 0.5159, 0.9487], ["O", 0.943, 0.3423, 0.4951], ["O", 0.8461, 0.9661, 0.7733], ["O", 0.2723, 0.8905, 0.7554], ["O", 0.8649, 0.2777, 0.757], ["O", 0.9333, 0.981, 0.576], ["Ti", 0.5712, 0.044, 0.8583], ["O", 0.3946, 0.51, 0.5538], ["Ti", 0.2823, 0.6616, 0.5434], ["O", 0.4301, 0.9056, 0.8517], ["O", 0.5598, 0.3241, 0.974], ["O", 0.7634, 0.2713, 0.6227], ["Ti", 0.407, 0.7526, 0.8933], ["O", 0.0526, 0.8418, 0.9758], ["O", 0.415, 0.0161, 0.6506], ["Zr", 0.1069, 0.938, 0.542], ["O", 0.2316, 0.6644, 0.7982], ["O", 0.3768, 0.4602, 0.4679], ["Zr", 0.832, 0.4556, 0.6312], ["O", 0.6282, 0.1574, 0.8124], ["O", 0.0991, 0.4119, 0.7982], ["Ti", 0.8976, 0.098, 0.7345], ["O", 0.1747, 0.5704, 0.6263], ["Zr", 0.2781, 0.6685, 0.7312], ["O", 0.88, 0.3132, 0.8518], ["O", 0.234, 0.7617, 0.8846], ["O", 0.6544, 0.5459, 0.6156], ["O", 0.3384, 0.9798, 0.975], ["Zr", 0.4729, 0.3658, 0.9023], ["O", 0.6592, 0.7258, 0.7908], ["Ti", 0.1748, 0.3972, 0.647], ["O", 0.387, 0.4313, 0.6508], ["O", 0.2906, 0.795, 0.6741], ["O", 0.5671, 0.2327, 0.7006], ["O", 0.7799, 0.5397, 0.9488], ["O", 0.0012, 0.3721, 0.6714], ["Ti", 0.7501, 0.2991, 0.8102], ["O", 0.8232, 0.0527, 0.6782], ["O", 0.142, 0.0479, 0.4717], ["O", 0.0786, 0.0954, 0.7331], ["O", 0.4447, 0.1491, 0.4697], ["O", 0.8581, 0.9527, 0.4695], ["Ti", 0.8719, 0.9216, 0.63], ["O", 0.311, 0.34, 0.8628], ["O", 0.6646, 0.9303, 0.6232], ["Zr", 0.22, 0.8912, 0.8243], ["O", 0.1956, 0.3041, 0.4945], ["O", 0.4566, 0.769, 0.9527], ["O", 0.6519, 0.0482, 0.9765], ["O", 0.7224, 0.9412, 0.8672], ["Ti", 0.4748, 0.5335, 0.607], ["Ti", 0.8698, 0.4498, 0.9004], ["Ti", 0.0705, 0.5992, 0.827], ["O", 0.1499, 0.5493, 0.9763], ["O", 0.9126, 0.7397, 0.6336], ["O", 0.3681, 0.7512, 0.4972], ["O", 0.5801, 0.8616, 0.4712], ["O", 0.2539, 0.2589, 0.9746], ["O", 0.4342, 0.7221, 0.6004], ["Ti", 0.0763, 0.3874, 0.5376], ["O", 0.9575, 0.4563, 0.5807], ["Ti", 0.3275, 0.1648, 0.6053], ["Ti", 0.6388, 0.5753, 0.8368], ["O", 0.3324, 0.24, 0.7718], ["O", 0.5673, 0.7624, 0.6927], ["Zr", 0.6512, 0.6165, 0.7326], ["O", 0.7451, 0.7774, 0.9752], ["O", 0.0275, 0.5335, 0.8831], ["O", 0.9587, 0.1141, 0.975], ["O", 0.4965, 0.2161, 0.5953], ["Ti", 0.4971, 0.8424, 0.6427], ["Ti", 0.1047, 0.7374, 0.6461], ["O", 0.2079, 0.4545, 0.716], ["O", 0.0287, 0.8062, 0.8338], ["Zr", 0.4008, 0.3372, 0.7165], ["O", 0.264, 0.2088, 0.671], ["O", 0.4556, 0.5399, 0.7342], ["O", 0.1886, 0.3014, 0.591], ["O", 0.7841, 0.6449, 0.8643], ["O", 0.0713, 0.9374, 0.6557], ["O", 0.6674, 0.4584, 0.7851], ["O", 0.1474, 0.5512, 0.5224], ["Zr", 0.2269, 0.0012, 0.6965], ["Zr", 0.996, 0.4632, 0.7361], ["O", 0.518, 0.1611, 0.9007], ["O", 0.9319, 0.6084, 0.7847], ["O", 0.2663, 0.0449, 0.5636], ["O", 0.9268, 0.3397, 0.9463], ["O", 0.9219, 0.6437, 0.4711], ["Ti", 0.2132, 0.2643, 0.8178], ["O", 0.0794, 0.6694, 0.707], ["O", 0.1714, 0.0858, 0.8328], ["O", 0.8092, 0.529, 0.7017]]}, "definitions": "The barrier for holes is the channel's valence edge less the insulator's, and that for electrons is the insulator's conduction edge less the channel's. By our own rule, the glass's valence edge passes over one filled level for every 20 anions, which in oxides usually puts it 0.2 to 0.7 eV under the highest, and with nitrogen can put it further. Its conduction edge passes over up to as many empty levels that are spread over fewer than ten atoms.", "run_times": ["r²SCAN and HSE06 on the channel's crystal in our DFT code (8 atoms): 9 s on 16 vCPUs (AMD EPYC).", "melt, quench and vibrations of the glass with PET-MAD, 6 runs (105 atoms): 2,243 to 2,755 s each on 4 vCPUs (AMD EPYC).", "r²SCAN relaxation of the glass in our DFT code, 6 runs (105 atoms): 144 to 437 s each on 16 vCPUs (AMD EPYC, Intel Xeon).", "levels of the glass in our DFT code, once with HSE06 and twice with dielectric-dependent PBE0, 6 runs (105 atoms): 324 to 544 s each on 16 vCPUs (AMD EPYC, Intel Xeon).", "melt and quench of the insulator on the channel with PET-MAD, 10 runs (231 atoms): 785 to 1,268 s each on 16 vCPUs (AMD EPYC, Intel Xeon).", "r²SCAN relaxation of the stack in our DFT code, 10 runs (231 atoms): 111 to 194 s each on 16 vCPUs (AMD EPYC, Intel Xeon)."]}